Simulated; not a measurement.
{"formula": "NaMgFeF6", "space_group": "P321", "property": "relaxed structure and formation energy", "method": {"name": "r²SCAN+U (U = 2.5 eV on Fe)", "program": "dft", "known_error": "On oxides and halides with a U in our tests, it missed measured formation enthalpies by 0.03 eV per atom and volumes by 1% on average. Its competing phases and elements may have used any of our builds. Put on one zero, their energies agreed within 0.13 meV per atom in nine of ten, but about one magnetic run in fifty ended in another state."}, "notes": ["A learned potential took the relaxation's first steps, and DFT finished it. No distortion of lower symmetry was looked for, except any that an order of spins or orbitals brings, so the crystal may be unstable against one.", "The hull is built from a list of measured and predicted phases of these elements, in the same method. Most of those were relaxed by a learned potential and then loosely by DFT, which in a few left the potential's cell as it was.", "The energies of the metals with a U, and of O₂, F₂ and Cl₂, each have a shift that is fitted to measured formation enthalpies.", "In our tests on fluorides of Cr and Co, the method favoured the metal's higher valence by about 0.2 eV per metal atom, which bears on the energy above the hull.", "A label such as Fe1 counts that element's sites, in the structure's order.", "The formation energy is relative to bcc Na, hcp Mg, Fe's fitted energy and F₂'s fitted energy.", "Our list of phases has no other structure of this formula, so none was compared.", "In our tests on five chlorides and bromides, the gap in r²SCAN with a U was up to 1.5 eV too narrow. We have tested no fluoride, whose gap may be several eV too narrow.", "r²SCAN+U can choose the wrong magnetic order, or give one to a crystal that really has none."], "caution": "Some of these results are doubtful; see the notes after them.", "values": {"formation_energy_eV_per_atom": -3.139, "energy_above_hull_meV_per_atom": 5, "band_gap_eV": 3.86, "gap_is_direct": false, "least_direct_gap_eV": 4.71, "density_g_per_cm3": 3.29, "volume_Å3_per_atom": 12.17, "magnetic_order": "ferromagnetic", "kind_of_order_is_decided_in_this_method": false, "net_moment_μB_per_formula_unit": 5.0, "dimensions_of_bonding": 3, "is_polar": false, "nearest_neighbours_Å": {"Fe–F": 1.94, "Mg–F": 1.98, "Na–F": 2.22}, "neighbours": {"Na": "6 F (2 at 2.22, 2 at 2.26 and 2 at 2.36 Å) [NaF₆ octahedron, angles 73 to 98°]", "Mg": "6 F (2 at 1.98, 2 at 2.01 and 2 at 2.03 Å) [MgF₆ octahedron, angles 76 to 98°]", "Fe1 and Fe2": "6 F at 1.94 to 1.95 Å [FeF₆ octahedron, angles 79 to 95°]", "F1, F2 and F3": "1 Fe at 1.94 to 1.95 Å, 1 Mg at 1.98 to 2.03 Å and 1 Na at 2.22 to 2.36 Å"}, "shortest_distances_of_other_pairs_Å": {"Mg–Fe": 3.08, "Na–Fe": 3.24, "Na–Mg": 3.8}, "lowest_mixture_of_other_formulas": [{"formula": "NaFeF4", "space_group": "P2_1/c", "share_of_atoms": 0.667, "formation_energy_eV_per_atom": -2.792, "structure_is_from": "the Materials Project"}, {"formula": "MgF2", "space_group": "P4_2/mnm", "share_of_atoms": 0.333, "formation_energy_eV_per_atom": -3.849, "structure_is_from": "the Materials Project"}], "energy_above_that_mixture_meV_per_atom": 5}, "structure": {"cell": {"a": 8.838, "c": 4.859}, "sites": [["Na", "3e", 0.3662, 0, 0], ["Mg", "3f", 0.6962, 0, 0.5], ["Fe", "1a", 0, 0, 0], ["Fe", "2d", "1/3", "2/3", 0.5001], ["F", "6g", 0.0981, 0.8925, 0.7656], ["F", "6g", 0.1237, 0.5934, 0.716], ["F", "6g", 0.2208, 0.7704, 0.2877]], "relaxed_in": "r²SCAN+U (U = 2.5 eV on Fe)", "before_relaxation": {"source": "a guess, made by putting other elements into another crystal's structure, and relaxing or resizing it with learned potentials", "space_group": "P321", "cell": {"a": 8.793, "c": 4.898}, "sites": [["Na", "3e", 0.3634, 0, 0], ["Mg", "3f", 0.6947, 0, 0.5], ["Fe", "1a", 0, 0, 0], ["Fe", "2d", "1/3", "2/3", 0.5015], ["F", "6g", 0.0982, 0.8917, 0.7675], ["F", "6g", 0.123, 0.5903, 0.7153], ["F", "6g", 0.2216, 0.7709, 0.2906]]}}, "notes_on_the_results": {"notes": ["Another state ties with parallel spins, which are shown by convention.", "The lowest orders that were compared lie within 1 meV per magnetic atom of each other, so in this method the crystal would order only below about 10 K, if at all, unless other pairs of spins couple more strongly.", "Through its 6 F, Na shares an edge with 1 Fe, and corners with 6 Mg and 4 Fe. Through its 6 F, Mg shares edges with 2 Fe, and corners with 6 Na and 2 Fe. Through its 6 F, Fe1 shares edges with 3 Na, and corners with 6 Mg. Through its 6 F, Fe2 shares edges with 3 Mg, and corners with 6 Na.", "The relaxed crystal is itself among the listed phases, one built by analogy with a form of NaMnFeF₆.", "The magnetic order is undecided, since the lowest states are too close to rank with confidence.", "Occupations of the d shells' natural orbitals, out of 1 for each spin, with U = 2.5 eV on Fe: Fe1, majority 0.99 × 5 and minority 0.20 × 2, 0.08 × 3; Fe2, majority 0.99 × 5 and minority 0.21 × 2, 0.08 × 2, 0.07.", "The band gap runs from the top of the valence bands at a point near k = (0, 0, 0.25) in the majority spin to the bottom of the conduction bands at L in the other. The least direct gap within one spin lies at a point near k = (0, 0, 0.31). Here k is in the reciprocal axes of the conventional cell."]}, "run_times": {"relaxation_and_ground_state": ["The learned potential PET-OMat, first guess at the structure, which DFT may not use (27 atoms): 9 s on 4 vCPUs (AMD EPYC).", "r²SCAN+U single point, 6 runs (27 atoms, spin-polarised): from 27 s (36 k-points, light settings) to 39 s (48 k-points, light settings) on 4 vCPUs (Intel Xeon), summing to 3.4 min.", "r²SCAN+U single point, 10 runs (spin-polarised): from 15 s (54 atoms, 18 k-points, light settings) to 36 s (54 atoms, 72 k-points) on 16 vCPUs (Intel Xeon), summing to 4.1 min.", "r²SCAN+U relaxation (27 atoms, 36 k-points, spin-polarised, 6 steps): 36 s on 16 vCPUs (Intel Xeon).", "r²SCAN+U single point (27 atoms, 36 k-points, light settings): 61 s on 4 vCPUs (Intel Xeon).", "r²SCAN+U single point with band energies, 2 runs (27 atoms, 144 k-points, spin-polarised): 37 s (bands at 28 k-points) and 69 s (bands at 55 k-points) on 16 vCPUs (Intel Xeon).", "Together these used 2.0 vCPU-hours."]}}